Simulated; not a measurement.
{"material": "PtTeSe on WSSe", "family": "stacked monolayers of transition-metal dichalcogenides", "design": {"first": "WSSe", "second": "PtTeSe"}, "what": "The band offsets of one monolayer on another. The barrier for an electron is the second sheet's conduction edge less the first's, and for a hole the first's valence edge less the second's. Where a sheet's two faces are of different elements, the one named last faces the other sheet. A polar sheet's free structure may be given either way up. No sheet's stability was tested. Structures are Cartesian, in Å.", "method": "Each free sheet is relaxed in r²SCAN+rVV10 within its structure type, after a rough relaxation in PBEsol. Its band edges against the vacuum are HSE06's, with r²SCAN's shift by spin–orbit coupling. A slightly strained common cell, relaxed in r²SCAN+rVV10, adds the dipole that joining makes. It stands for a twisted or incommensurate stack, on which the spacing and binding depend. The sheets' mixing of states and screening of each other are left out, as are excitons, and an alloy is one ordered cell. All is in VASP, without spin polarisation.", "check_against_measurements": {"summary": "Five measured barriers for electrons, all between dichalcogenides of Mo, W or Pt, were missed by 0.07 eV on average, and the difference between two that share a sheet by 0.13 eV, against 0.29 for predicting no change. Three are differences of excitons' energies that neglect their binding, so are probably too small (Baranowski 2017, Catanzaro 2023, Zhao 2024), one is converted from a valence offset (Li 2021, with Goryca 2019's gaps), and the only one from tunnelling spectra was missed by 0.26 eV (Zhang 2025). No polar sheet, no sheet of Zr, Hf or Pd, and no gap or binding energy was checked.", "properties": {"barrier for electrons": {"bar": "missed, with only five measured junctions and four independent changes, where it asks for six of each (their error in a change was 0.13 eV, against 0.29 for predicting none)", "least_change_taken_as_resolved": "0.3 eV"}}, "failed": {"barrier for holes": "an error in a change of 1.12 eV, against a bar of 0.35 and 1.07 for predicting no change, mostly through three doubtful measurements among nine"}}, "first": {"name": "WSSe", "formula": "WSeS", "structure_type": "trigonal prisms, like MoS₂", "edges_against_the_facing_vacuum_eV": {"r2SCAN": {"valence": -5.272, "conduction": -3.432}, "HSE06": {"valence": -5.459, "conduction": -3.272}, "HSE06_with_spin_orbit_shift": {"valence": -5.229, "conduction": -3.325}}, "edges_in_this_cell's_zone": ["K", "K"], "gap_eV": 1.904, "least_direct_gap_eV": 1.904, "vacuum_rise_from_far_to_facing_side_eV": -0.709, "before_relaxing": {"symbols": ["S", "W", "Se"], "cell": [[3.1702, 0.0, 0.0], [-1.5851, 2.745474, 0.0], [0.0, 0.0, 17.387262]], "positions": [[0.0, 1.830316, 7.0], [0.0, 0.0, 8.583144], [0.0, 1.830316, 10.387262]]}, "relaxed": {"symbols": ["S", "W", "Se"], "cell": [[3.237731, 0.0, 0.0], [-1.618866, 2.803957, 0.0], [0.0, 0.0, 17.230382]], "positions": [[-0.0, 1.869305, 7.0], [-0.0, 0.0, 8.529773], [-0.0, 1.869305, 10.230382]]}}, "second": {"name": "PtTeSe", "formula": "PtTeSe", "structure_type": "octahedra, like CdI₂", "edges_against_the_facing_vacuum_eV": {"r2SCAN": {"valence": -5.848, "conduction": -4.722}, "HSE06": {"valence": -5.997, "conduction": -4.565}, "HSE06_with_spin_orbit_shift": {"valence": -5.727, "conduction": -4.596}}, "edges_in_this_cell's_zone": ["Γ", "0.82 Å⁻¹ from Γ"], "gap_eV": 1.131, "least_direct_gap_eV": 1.656, "vacuum_rise_from_far_to_facing_side_eV": 0.883, "before_relaxing": {"symbols": ["Se", "Pt", "Te"], "cell": [[3.6608, 0.0, 0.0], [-1.8304, 3.170346, 0.0], [0.0, 0.0, 17.188142]], "positions": [[-0.0, 2.113564, 7.0], [0.0, 0.0, 8.444454], [1.8304, 1.056782, 10.188142]]}, "relaxed": {"symbols": ["Se", "Pt", "Te"], "cell": [[3.832608, 0.0, 0.0], [-1.916304, 3.319136, 0.0], [0.0, 0.0, 16.727501]], "positions": [[-0.0, 2.212757, 7.0], [-0.0, 0.0, 8.309944], [1.916304, 1.106379, 9.727501]]}}, "alignment": "type II, with electrons in PtTeSe and holes in WSSe, 0.78 eV apart", "barriers_from_first_into_second_eV": {"electron": -1.12, "hole": 0.348}, "stack": {"principal_strains": [[0.0126, 0.0126], [-0.0122, -0.0122]], "spacing_A": 3.473, "rigid_binding_meV_per_A2": 16.26, "rise_of_second_sheet_by_the_dipole_eV": 0.15, "before_relaxing": {"symbols": ["S", "W", "Se", "S", "W", "Se", "S", "W", "Se", "S", "W", "Se", "Se", "Pt", "Te", "Se", "Pt", "Te", "Se", "Pt", "Te"], "cell": [[6.557372, 0.0, 0.0], [-3.278687, 5.678851, 0.0], [0.0, 0.0, 23.233883]], "positions": [[0.0, 1.892951, 7.0], [0.0, 0.0, 8.529773], [0.0, 1.892951, 10.230382], [-1.639343, 4.732376, 7.0], [-1.639343, 2.839425, 8.529773], [-1.639343, 4.732376, 10.230382], [3.278686, 1.892951, 7.0], [3.278686, 0.0, 8.529773], [3.278686, 1.892951, 10.230382], [1.639343, 4.732376, 7.0], [1.639343, 2.839425, 8.529773], [1.639343, 4.732376, 10.230382], [1.402895, 2.062951, 13.506382], [0.31, 3.9559, 14.816326], [-0.782895, 2.06295, 16.233883], [4.681581, 0.17, 13.506382], [3.588686, 2.06295, 14.816326], [2.495791, 0.17, 16.233883], [-1.875791, 3.955901, 13.506382], [0.31, 0.17, 14.816326], [2.495791, 3.9559, 16.233883]]}, "relaxed": {"symbols": ["S", "W", "Se", "S", "W", "Se", "S", "W", "Se", "S", "W", "Se", "Se", "Pt", "Te", "Se", "Pt", "Te", "Se", "Pt", "Te"], "cell": [[6.557372, 0.0, 0.0], [-3.278687, 5.678851, 0.0], [0.0, 0.0, 23.453073]], "positions": [[-0.000989, 1.893151, 7.000726], [-0.001359, 0.000683, 8.515614], [-0.004661, 1.89334, 10.205147], [-1.639475, 4.733167, 7.0], [-1.640359, 2.840204, 8.516779], [-1.637868, 4.738107, 10.198205], [3.278603, 1.89328, 7.001254], [3.280105, 0.001291, 8.516082], [3.279433, 1.893689, 10.20832], [1.639114, 4.731608, 7.000382], [1.63877, 2.837243, 8.516963], [1.639836, 4.726253, 10.202178], [1.409438, 2.064311, 13.673606], [0.310732, 3.955032, 15.003866], [-0.780869, 2.062673, 16.451943], [4.679724, 0.177115, 13.67583], [3.588885, 2.062301, 15.00994], [2.494546, 0.167818, 16.453073], [-1.87716, 3.947487, 13.679972], [0.310462, 0.169994, 15.00233], [2.495208, 3.957965, 16.452589]]}}, "run_times": ["r²SCAN+rVV10 relaxation of a free sheet in VASP, on 10×10 k-points (3 atoms): 328 s on 16 vCPUs (Intel Xeon).", "r²SCAN and HSE06 bands of a free sheet in VASP, on 18×18 k-points (3 atoms): 591 s on 16 vCPUs (AMD EPYC).", "r²SCAN bands of a free sheet with spin–orbit coupling in VASP, on 36×36 k-points (3 atoms): 524 s on 16 vCPUs (AMD EPYC).", "r²SCAN+rVV10 relaxation of a free sheet in VASP, on 8×8 k-points (3 atoms): 278 s on 16 vCPUs (AMD EPYC).", "r²SCAN and HSE06 bands of a free sheet in VASP, on 12×12 k-points (3 atoms): 87 s on 16 vCPUs (Intel Xeon).", "r²SCAN bands of a free sheet with spin–orbit coupling in VASP, on 24×24 k-points (3 atoms): 518 s on 16 vCPUs (AMD EPYC).", "r²SCAN+rVV10 search for the stack's spacing in VASP, on 4×4 k-points (21 atoms): 918 s on 16 vCPUs (Intel Xeon).", "r²SCAN+rVV10 relaxation of the stack in VASP, on 4×4 k-points (21 atoms): 757 s on 16 vCPUs (Intel Xeon).", "r²SCAN+rVV10 energy and dipole of the stack in VASP, on 4×4 k-points (21 atoms): 224 s on 16 vCPUs (Intel Xeon).", "r²SCAN+rVV10 energy and dipole of the stack's lower sheet in VASP, on 4×4 k-points (12 atoms): 297 s on 16 vCPUs (AMD EPYC).", "r²SCAN+rVV10 energy and dipole of the stack's upper sheet in VASP, on 4×4 k-points (9 atoms): 174 s on 16 vCPUs (Intel Xeon)."]}